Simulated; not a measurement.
{"formula": "Mg3Mn4O7", "space_group": "Immm", "property": "electronic permittivity and Born charges", "method": {"name": "HSE06 perturbation theory, with the ions held, on the structure from r²SCAN+U (U = 1.7 eV on Mn), in its magnetic order and averaged over that order's domains", "program": "dft", "known_error": "In our tests of HSE06 on 15 magnetic insulators, beside four in which it gave no value or didn't finish, the electronic permittivity was typically 6% from the measured one, and no crystal's mean error was much over 10%, except in two compounds of Eu, whose values were 20 and 51% too high."}, "notes": ["The indices and the reflectance, at normal incidence, hold well below the gap and above the vibrations, and the polarisability is by Clausius and Mossotti's relation. A single permittivity is a mean over directions, and the single index and the reflectance follow from the mean electronic permittivity. The principal indices are listed lowest first, and the birefringence is their spread.", "Tensors have x along a and y in the plane of a and b, and a Born tensor is that of the atom at its site's listed position, with a row for each direction of the field. An element's sites are numbered in the structure's order.", "The structure's stability wasn't tested in HSE06.", "The remaining notes are on the crystal's structure and ground state.", "In our tests on oxides of divalent Mn or Ni, the gap in r²SCAN with a U was mostly too narrow, by up to 1.8 eV.", "r²SCAN+U can choose the wrong magnetic order, or give one to a crystal that really has none."], "values": {"electronic_permittivity": 3.92, "refractive_index": 1.98, "principal_refractive_indices": [1.976, 1.978, 1.985], "birefringence": 0.01, "reflectance_below_the_gap": 0.108, "electronic_polarisability_Å3_per_formula_unit": 17.0, "electronic_permittivity_tensor": [[3.91, 0, 0], [0, 3.94, 0], [0, 0, 3.9]], "born_charges_e": [{"site": "Mg1", "mean": 2.1, "tensor": [[2.07, 0, 0], [0, 2.12, 0], [0, 0, 2.1]]}, {"site": "Mg2", "mean": 2.1, "tensor": [[2.07, 0, 0], [0, 2.1, 0], [0, 0, 2.13]]}, {"site": "Mn1", "mean": 2.34, "tensor": [[2.33, 0, 0], [0, 2.39, 0], [0, 0, 2.3]]}, {"site": "Mn2", "mean": 2.37, "tensor": [[2.31, 0, 0], [0, 2.31, 0], [0, 0, 2.49]]}, {"site": "O1", "mean": -2.3, "tensor": [[-2.42, 0, 0], [0, -1.89, 0], [0, 0, -2.59]]}, {"site": "O2", "mean": -2.17, "tensor": [[-1.95, 0, 0], [0, -2.54, 0], [0, 0, -2.02]]}, {"site": "O3", "mean": -2.25, "tensor": [[-2.15, 0, 0], [0, -2.48, 0], [0, 0, -2.13]]}, {"site": "O4", "mean": -2.28, "tensor": [[-2.42, 0, 0], [0, -1.9, 0], [0, 0, -2.54]]}]}, "structure": {"cell": {"a": 3.059, "b": 4.356, "c": 21.646}, "sites": [["Mg", "2a", 0, 0, 0], ["Mg", "4i", 0, 0, 0.1412], ["Mn", "4i", 0, 0, 0.2851], ["Mn", "4i", 0, 0, 0.4286], ["O", "2d", 0.5, 0, 0.5], ["O", "4j", 0.5, 0, 0.0703], ["O", "4j", 0.5, 0, 0.2085], ["O", "4j", 0.5, 0, 0.3565]], "relaxed_in": "r²SCAN+U (U = 1.7 eV on Mn)", "starting_structure": "a calculated one from the Materials Project"}, "ground_state": {"method": "r²SCAN+U", "program": "dft", "energy_above_hull_meV_per_atom": 27, "magnetic_order": "antiferromagnetic"}, "run_times": {"this_property": ["HSE06 single point (28 atoms, 15 k-points, spin-polarised): 16 s on 16 vCPUs (AMD EPYC).", "HSE06 DFPT permittivity and Born charges with their ground state (28 atoms, 15 k-points, spin-polarised): 9.9 min on 32 vCPUs (Intel Xeon).", "Together these used 5.4 vCPU-hours."]}}